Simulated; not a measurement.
{"fragment": "MoOCl3", "formula": "MoOCl3", "covered_by": "Cl*, 9 in the cell, or 8.0 a nm²", "face": "Mo(110)", "about": "Part of a network of reactions for the thermal atomic layer deposition of Mo on itself. The slab was cut from the crystal at rev-vdW-DF2's lattice (a = 3.149 Å), and is 6.7 Å thick, with its lowest 50% of atoms held. In rev-vdW-DF2's tests of this slab with Cl, CO and an adatom, a finer k-mesh than the energies' moved an energy of adsorption by up to 0.03 eV (1.5%), a wider cell (where the site was the same) by 0.02 eV (0.8%), and more held layers by 0.02 eV (0.9%), where the percentages are of those energies' mean size. ", "method": "Plane-wave PAW DFT in our DFT code. rev-vdW-DF2 made the structures and vibrations, from starts that learned potentials proposed, and r²SCAN+rVV10, optB88-vdW and RPBE are single points on those structures. optB88-vdW is close kin to rev-vdW-DF2, so their agreement shows little. RPBE has no dispersion, so it binds large fragments too weakly, to the slab and to each other. A star marks what is adsorbed. Energies are electronic, with no zero-point energy unless they say so. PET-MAD ran with D3 dispersion. The slab is Mo64, with its lowest 32 atoms held, in a cell of 1.12 nm² by 27.5 Å, with a dipole correction. Its k-mesh is 2×2 shifted for structures and 3×3 for energies, which are extrapolated from a Gaussian smearing of 0.2 eV. Each energy had a search for lower electronic states. rev-vdW-DF2's also tested for a magnet, and the other methods have spin only where it found one. In a bond or a structure the slab's atoms are marked (s) and the layer's (l), and z is from the slab's highest atom under the layer alone. Atoms count as bonded within 1.22 times the sum of their covalent radii plus 0.1 Å, and hollows of different stacking aren't told apart. Wavenumbers are with the slab held still, so by the reduced mass the stretch of a bond to one of its atoms is too low, by up to about half where that atom is much the lighter. The layer is held still too, so the stretch of a heavy atom's bond to one of its light atoms can be several times too low. The layer's copies are spectators, and whatever the equation names is added to them. Every structure has that same count, which stay whole on the slab but are arranged anew, and its energy is taken against the layer alone, as its own search arranged it, which needn't be the lowest way. What is added can squeeze the spectators into the rest of a small cell, which can cost more than on a wide face at this coverage. Only a metal atom that is added, bare or in a complex, may bond to spectators, and not if one of its ligands is their like. Any other bond to one counts as another species, and so as another step. Whether such a layer would form, or last at a process's temperature, isn't tested here.", "the_layer_alone_in_rev-vdW-DF2": {"copies_by_their_bonds": {"Cl to 3 Mo": 8, "Cl to 4 Mo": 1}}, "known_errors": ["Against 9 binding energies of H, O and small molecules on Ru, Rh and Ir, derived from measurements, the mean absolute error was 0.33 eV (29% of the mean size) in rev-vdW-DF2, 0.49 (43%) in r²SCAN+rVV10, 0.33 (29%) in optB88-vdW and 0.29 (25%) in RPBE. In rev-vdW-DF2, all of them were too strong. RPBE's error is mostly that of NH₃ and two alkanes, which it binds too weakly or not at all. In rev-vdW-DF2, 7 differences between them of over 0.2 eV (0.61 on average) were 25% off, and 100% had the right sign. So rev-vdW-DF2 missed our pass mark (0.2 eV and 25%, with differences under 50% off and 85% right in sign). Trends between faces are barely tested. No measured case had a halogen, a precursor or a large ligand, or was on Mo or a compound.", "In all 26 whole reactions that were checked against tabulated enthalpies (of metal halides, carbonyls and RuO₄), all four methods put the way from the gaseous precursor to the film too far uphill, by a mean 1.6 to 1.9 eV a molecule (47% to 57% of the mean size). Their spread doesn't show this error, and how it's shared among the steps is unknown.", "That check is of clean faces. Among spectators only two values were checked, water's binding among O on Ru and CO's barrier to burning among O on Rh (with 0.44 of a layer, against the measured 0.5), and the mean absolute error was 0.18 eV (20% of the mean size) in rev-vdW-DF2, 0.33 (37%) in r²SCAN+rVV10, 0.18 (21%) in optB88-vdW and 0.27 (30%) in RPBE. These are too few for a pass.", "A lower arrangement may exist. A fragment that is no step's reactant has seldom had such a start.", "Of 161 random states and tops on covered faces, a search twice as long from another seed found one lower by over 0.1 eV for 29 (18%), by 1.12 eV at most, and only a higher one for 25. It found one for 1 of the 2 that had none.", "In 14 random cases with no spin in the narrower cells, VASP's r²SCAN+rVV10 gave the saddles' heights over their two ends within 0.008 eV of this program's on average (1.0% of their mean size), and 0.04 eV at worst."], "search": "The learned potential PET-MAD relaxed 56 starts, and then 32 changes to the lowest. The starts brought the free molecule down onto the layer or into a hole in it, or took its poses from the clean face, so a lower form may lie behind a barrier. Some were set aside, as it bonded to a spectator (19 starts); it broke up (1 start). Another learned potential relaxed the lowest again. DFT relaxed 6 of the proposed structures.", "reaction": "MoOCl3(g) → MoOCl3*", "its_energy_eV": {"covered": {"rev-vdW-DF2": -1.01, "r²SCAN+rVV10": -1.04, "optB88-vdW": -0.93, "RPBE": 1.84, "range": "2.88 eV, 239% of their mean size (0.11 eV without RPBE)", "signs": "differ, but only by RPBE's"}, "clean": {"rev-vdW-DF2": -5.36, "r²SCAN+rVV10": -5.81, "optB88-vdW": -5.28, "RPBE": -3.18}}, "rise_from_the_clean_face_eV": {"rev-vdW-DF2": 4.35, "r²SCAN+rVV10": 4.78, "optB88-vdW": 4.34, "RPBE": 5.02, "range": "0.68 eV, 15% of their mean size (0.44 eV without RPBE)", "signs": "agree"}, "entrance": "PET-MAD pressed the molecule through the layer onto the slab and lifted it off in several ways, and DFT relaxed only the highest point of the lowest one or two, with the height of its centre held and springs that keep its bonds from stretching far, which can raise it. A point whose layer then moved by over 0.8 Å is passed over, so the easiest way in may be lower. It lay 3.7 Å from the slab, and at 0.30 eV against the free molecule in rev-vdW-DF2. It was still 1.6 Å above the layer there, so that energy probably comes from bending the molecule or rearranging the layer, which weren't told apart. It may be a real cost of getting ready to bind, or may be the search's.", "in_rev-vdW-DF2": {"bonded": "Mo to 3 Mo; Cl to 1 Mo (×2); O to 3 Mo", "bonded_on_the_clean_face": "Mo to 4 Mo; Cl to 3 Mo; Cl to 2 Mo (×2); O to 3 Mo", "bonds_to_the_slab_Å": {"Mo1–Mo(s)": [2.45, 2.8, 2.95], "Cl2–Mo(s)": [2.63], "Cl4–Mo(s)": [2.62], "O5–Mo(s)": [2.04, 2.07, 2.11]}, "own_bonds_Å": {"Mo1–Cl2": 2.32, "Mo1–Cl3": 2.29, "Mo1–Cl4": 2.35, "Mo1–O5": 2.07}, "bader_charge_e": -1.36, "bader_charges_e": {"Mo1": 1.21, "Cl2": -0.48, "Cl3": -0.48, "Cl4": -0.5, "O5": -1.11}, "work_function_eV": {"the_layer_alone": 4.59, "with_it": 5.35}, "wavenumbers_cm-1": "84 86 101 122 134 134 160 178 196 331 368 378 419 453 599", "to_the_nearest_spectators_Å": ["O5–Cl(l) 2.88", "Cl2–Cl(l) 2.95", "Cl4–Cl(l) 3.13"], "structure_Å": "Mo1 0.00 0.00 1.85; Cl2 0.91 2.09 2.27; Cl3 1.03 -1.12 3.56; Cl4 -2.01 -1.11 2.32; O5 -1.39 1.23 0.93; Mo(s) -1.83 -0.49 -0.22; Mo(s) 0.97 -0.53 -0.34; Mo(s) 0.08 2.10 -0.22; Mo(s) -2.80 2.20 -0.18; Cl(l) -2.24 3.87 1.67; Cl(l) 1.63 4.95 2.10; Cl(l) -4.91 -2.03 1.57"}, "doubts": ["Some of these results are doubtful; see the notes after them."], "notes_on_the_results": {"doubts": ["In rev-vdW-DF2 1 of 5 starts of MoOCl3* on the clean face didn't stay as they were. The lowest of those became MoOCl2* + Cl*, 0.23 eV below the given state, which may be short-lived.", "On PET-MAD 60 of 64 starts of MoOCl3* on the clean face broke up, so it may split as it lands. Its state is only the lowest that stayed whole."]}, "run_times": ["a search for a fragment's layers with the learned potential PET-MAD (80 atoms): 1,005 s on 16 vCPUs (AMD EPYC).", "anneals by molecular dynamics, and relaxations with a learned potential, and not DFT (73 atoms): 76 s on one shared H100.", "relaxations with a learned potential, and not DFT, 2 runs (73 to 78 atoms): 1 to 2 s each on one shared H100.", "rev-vdW-DF2 relaxation of a slab in our DFT code, 11 runs (73 to 78 atoms): 45 to 717 s each on 16 vCPUs (AMD EPYC, Intel Xeon).", "rev-vdW-DF2 single point on a slab in our DFT code, with a search for lower electronic states, 5 runs (73 to 78 atoms): 24 to 1,486 s each on 16 vCPUs (AMD EPYC, Intel Xeon).", "a search for a fragment's poses with the learned potential PET-MAD (69 atoms): 358 s on 16 vCPUs (AMD EPYC).", "a search for a fragment's poses among spectators with the learned potential PET-MAD (78 atoms): 595 s on 16 vCPUs (AMD EPYC).", "r²SCAN+rVV10 single point on a slab in our DFT code, with a search for lower electronic states, 3 runs (73 to 78 atoms): 129 to 1,031 s each on 16 vCPUs (AMD EPYC, Intel Xeon).", "optB88-vdW single point on a slab in our DFT code, with a search for lower electronic states, 3 runs (73 to 78 atoms): 62 to 574 s each on 16 vCPUs (AMD EPYC).", "RPBE single point on a slab in our DFT code, with a search for lower electronic states, 3 runs (73 to 78 atoms): 37 to 372 s each on 16 vCPUs (AMD EPYC, Intel Xeon).", "rev-vdW-DF2 force constants of an adsorbate by finite differences in our DFT code (78 atoms): 1,413 s on 16 vCPUs (Intel Xeon).", "rev-vdW-DF2 relaxation with a molecule's height held in our DFT code, with the learned potential PET-MAD choosing the steps, 2 runs (78 atoms): 291 to 900 s each on 16 vCPUs (Intel Xeon)."]}